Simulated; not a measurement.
{"subject": "Diffusion of one Co adatom on Cu(100) with Cr in a quarter of its top layer", "series": ["Adatoms on Cu(100) with Cr in a quarter of its top layer, in which the adatom changes", "Co adatoms on Cu(100), with a solute in a quarter of its top layer, in which the solute changes"], "substrate": "The cell has Cr₄Cu₇₆ and one adatom, in 10.08 × 10.08 Å at 90°, and is 22.6 Å high. It was cut from the fcc crystal (a = 3.564 Å in PBEsol), with close-packed rows along x, and its lowest 32 atoms are held. The added element's arrangement is a chosen model, p(2×2), and wasn't compared with others, such as mixed, clustered or misfitted ones. In PBEsol the slab's moments of over 0.3 μB are of both signs. The clean slab was relaxed in each semilocal method, also from one random shake, which found nothing lower by over 0.02 eV. No other reconstruction was tried, whatever the real face does.", "method": {"PBEsol": "Plane-wave PAW in the DFT code, with a cutoff of 420 eV (the middle of a smooth one), 3 × 3 k-points centred on Γ, Gaussian smearing of 0.15 eV extrapolated to zero, and a dipole correction. Spin is collinear, with a free moment. Each site and saddle is converged to 0.03 eV/Å on DFT's own forces, and each saddle's DFT curvature along its path is negative or nearly zero, unless a doubt says otherwise. Forces had an SCF tolerance of 1e-6 eV an atom, which is looser than the default. Each energy had the default, and the program's search for lower electronic states. In a magnetic slab that search keeps the order of the slab's moments.", "r²SCAN+rVV10": "Converged in the same way at its own lattice constant (-0.1%), with a cutoff of 510 eV. PBEsol's points didn't give its barriers, so it had a search of its own, from those paths.", "RPBE": "Converged in the same way at its own lattice constant (+3.1%), with a cutoff of 420 eV. PBEsol's points didn't give its barriers, so it had a search of its own, from those paths.", "search": "The learned potential PET-OMat-S v1.0.0, corrected to this case's 75 PBEsol points, proposed the structures. From 15 unlike places it found 2 sites and traced 5 paths between sites, and 6 exchanges with one surface atom, of which DFT followed the lowest if it came within about 0.6 eV of the hops. Every energy here is DFT's, but which sites a saddle joins, and the stability of each point in other directions, rest on that corrected potential.", "left_out": "The energies have no zero-point or thermal part, and no spin–orbit coupling. The cell is neutral, and the surface has no defects but those named."}, "known_errors": ["No measurement on a strained, capped, alloyed or partly covered metal was compared. Against 87 measured barriers on flat faces, mostly of metals, r²SCAN+rVV10's median error is 26% (0.08 eV), more often too high than too low, which misses our mark of 20%. Between cases that share an adatom or a substrate and differ by over 0.1 eV, it has the right order in 169 of 186 pairs, with a mean error of 47% of the mean difference. The measurements have errors too, and those of different laboratories sometimes differ severalfold. On the 67 that all three have, the median errors are 25% in r²SCAN+rVV10, 26% in PBEsol and 19% in RPBE.", "Against 26 measured adsorption energies of metal atoms, nearly all on metals, r²SCAN+rVV10's median error is 26% (0.53 eV; always guessing the measured median gives 15%), and it binds too strongly in 21. That misses our mark of 10%.", "A harder search from other starts, begun on another potential, was made for 24 random cases of this sort. It changed none of 31 barriers by over 0.03 eV, and 2 more had a value in only one of the searches. Rearranged structures are only met by chance, and it met one over 0.1 eV below the usual search's lowest in 1 of those cases. In one its lowest site was 1.6 eV (20%) higher.", "In 15 random cases on flat metals, two more layers with a finer k-mesh and more vacuum changed barriers by a mean of 0.01 eV (2% of their mean size) and at most 0.03 eV, and adsorption energies by a mean of 0.04 eV (1% or less of their mean size) and at most 0.14 eV. In 1 case the larger cell gave no barrier. In one more the two cells' lowest sites were unlike structures, 2.8 eV apart.", "In 11 random cases on flat metals, a wider cell changed barriers by a mean of 0.01 eV (3% of their mean size) and at most 0.07 eV, and adsorption energies by a mean of 0.04 eV (1% of their mean size) and at most 0.11 eV. In one more the two cells' lowest sites were unlike structures, 1.1 eV apart."], "meanings": "An adsorption energy is from the clean slab and the free atom, and is negative where the atom binds. A barrier for hopping is the highest saddle on the lowest route that was found from the adatom's lowest site to a copy of it, less that site's energy. A structure counts as rearranged, and not as a site, if an atom of the slab has left its place, or if the adatom lies over 2 Å below where it would touch the slab from above (by covalent radii). In an exchange the adatom takes a surface atom's place, and that atom becomes the adatom. Its barrier also counts from the lowest site.", "doubts": ["Some of these results are doubtful; see the notes after them."], "energies_eV": {"barrier for hopping, in the easiest direction": {"PBEsol": 0.708, "r²SCAN+rVV10": 0.686, "RPBE": 0.597}, "barrier for exchange with a surface atom": {"PBEsol": 0.859, "r²SCAN+rVV10": 0.902, "RPBE": 0.706}, "adsorption energy": {"PBEsol": -4.044, "r²SCAN+rVV10": -3.487, "RPBE": -2.813}}, "agreement_between_methods": ["The barrier for hopping spans 0.111 eV among these 3 methods, or 17% of their mean size.", "The adsorption energy spans 1.231 eV among these 3 methods, or 36% of their mean size.", "Of the easiest hop and exchange, the easiest hop is lower in PBEsol, r²SCAN+rVV10 and RPBE.", "They agree on the sign of each energy that more than one of them gives."], "rates_per_second": {"about": "At 25, 100, 250 and 400 °C, for crossing one copy of that saddle from the site that its barrier counts from, by transition-state theory with no tunnelling or recrossing. Every method takes PBEsol's prefactors, which treat the adatom alone, on a held slab, as a quantum harmonic oscillator. The prefactors haven't been checked against measurements, and an error of 0.1 eV in a barrier changes a rate 49-fold at 25 °C and 5.6-fold at 400 °C.", "hopping, in the easiest direction": {"prefactor": "3.8e12, 3.8e12, 3.8e12, 3.8e12 (from vibrations of 4.0, 4.6 and 5.5 THz at the site, and 4.3 and 6.2 THz across the saddle)", "PBEsol": "4.1e0, 1.0e3, 5.7e5, 1.9e7", "r²SCAN+rVV10": "9.6e0, 2.1e3, 9.3e5, 2.8e7", "RPBE": "3.1e2, 3.3e4, 6.7e6, 1.3e8", "fastest_over_slowest": "75, 32, 12, 6.8"}, "exchange with a surface atom": {"prefactor": "3.8e12, 3.8e12, 3.8e12, 3.8e12 (assumed to be that for hopping in the easiest direction, so these rates may be tenfold off or more)", "PBEsol": "1.1e-2, 9.5e0, 2.0e4, 1.4e6", "r²SCAN+rVV10": "2.1e-3, 2.5e0, 7.7e3, 6.6e5", "RPBE": "4.4e0, 1.1e3, 6.0e5, 1.9e7", "fastest_over_slowest": "2.1e3, 4.4e2, 77, 29"}}, "routes_in_PBEsol": {"barrier for hopping, in the easiest direction": "Routes of this height span the whole plane. On the corrected potential one of them has 2 moves, of 2.5 and 2.6 Å, and advances by (0.0, 5.0) Å.", "barrier for exchange with a surface atom": "On the corrected potential the Cu atom that is pushed out ends 3.4 Å from where the adatom was."}, "sites_and_saddles_in_PBEsol": {"lowest site": {"place": "a fourfold hollow", "nearest_neighbours_A": "1 Cr at 2.21, 1 Cu at 2.34, 1 Cu at 2.35, 1 Cu at 2.36", "height_over_the_clean_slab's_outermost_atom_A": 1.28, "most_displaced_atom_of_the_slab": "Cu, by 0.06 Å", "adatom's_Bader_charge_e": -0.1, "adatom's_Hirshfeld_moment_muB_along_the_top_layer's": 1.44, "change_in_the_work_function_eV": -0.12, "atoms_around_the_adatom_A": "Co 0.00 0.00 0.00; Cr 1.27 -1.25 -1.30; Cu -1.29 -1.27 -1.49; Cu 1.29 1.30 -1.47; Cu -1.30 1.33 -1.45; Cu -0.01 0.02 -3.23; Cu -0.01 -2.49 -3.24; Cu 2.50 0.03 -3.24; Cu -2.53 0.02 -3.23; Cu 0.00 2.54 -3.23; Cr -3.80 -1.22 -1.28; Cr 1.24 3.80 -1.28"}, "saddle of the hop": {"energy_over_the_lowest_site_eV": 0.708, "place": "a bridge", "nearest_neighbours_A": "1 Cu at 2.24, 1 Cu at 2.28", "height_over_the_clean_slab's_outermost_atom_A": 1.49, "most_displaced_atom_of_the_slab": "Cu, by 0.21 Å", "adatom's_Bader_charge_e": 0.0, "adatom's_Hirshfeld_moment_muB_along_the_top_layer's": 1.92, "change_in_the_work_function_eV": -0.19, "adatom's_rough_share_of_the_motion_along_the_path": 0.94, "atoms_around_the_adatom_A": "Co 0.00 0.00 0.00; Cu 1.24 0.00 -1.86; Cu -1.48 0.00 -1.74; Cr 1.04 -2.43 -1.38; Cr 1.04 2.43 -1.39; Cu -1.45 2.49 -1.68; Cu -1.45 -2.49 -1.68; Cu -0.16 -1.27 -3.47; Cu -0.16 1.27 -3.47; Cu 3.67 0.00 -1.70"}, "saddle of the exchange": {"energy_over_the_lowest_site_eV": 0.859, "nearest_neighbours_A": "1 Cu at 2.23, 2 Cu at 2.25, 1 Cr at 2.35, 1 Cu at 2.48", "height_over_the_clean_slab's_outermost_atom_A": 0.56, "most_displaced_atom_of_the_slab": "Cu, by 1.27 Å, with its neighbours 1 Co at 2.25, 2 Cu at 2.27, 1 Cu at 2.58, 1 Cr at 2.61 Å", "adatom's_Bader_charge_e": -0.09, "adatom's_Hirshfeld_moment_muB_along_the_top_layer's": 1.4, "change_in_the_work_function_eV": 0.14, "adatom's_rough_share_of_the_motion_along_the_path": 0.43, "atoms_around_the_adatom_A": "Co 0.00 0.00 0.00; Cu -0.95 1.86 -0.80; Cu -1.57 -1.61 0.03; Cu 1.86 -0.98 -0.79; Cr 1.64 1.59 -0.53; Cu 0.39 0.35 -2.43; Cu -2.09 0.35 -2.41; Cu 0.40 -2.14 -2.43; Cu -3.55 -0.86 -0.78; Cu -0.80 -3.57 -0.82; Cr -3.41 1.62 -0.54; Cu 0.42 2.87 -2.54; Cu -2.10 -2.15 -2.44; Cu 2.92 0.36 -2.54; Cr 1.68 -3.46 -0.55"}, "end of the exchange": {"nearest_neighbours_A": "1 Cu at 2.32, 2 Cu at 2.45, 2 Cu at 2.47, 2 Cu at 2.48, 1 Cu at 2.53, 1 Cu at 2.54", "height_over_the_clean_slab's_outermost_atom_A": -0.28, "most_displaced_atom_of_the_slab": "Cu, by 2.24 Å, with its neighbours 1 Co at 2.32, 2 Cu at 2.42, 1 Cr at 2.51 Å", "place": "in the place of the atom that it pushed out", "adatom's_Bader_charge_e": 0.05, "adatom's_Hirshfeld_moment_muB_along_the_top_layer's": -1.38, "change_in_the_work_function_eV": -0.06, "atoms_around_the_adatom_A": "Co 0.00 0.00 0.00; Cu -1.09 -1.12 1.72; Cu -1.28 1.23 -1.69; Cu 1.26 1.24 -1.70; Cu 0.00 2.47 0.03; Cu 1.25 -1.30 -1.69; Cu 2.48 -0.03 0.04; Cu -1.28 -1.30 -1.69; Cu -2.53 -0.04 0.10; Cu -0.01 -2.54 0.08; Cu -0.01 -0.03 -3.47; Cr -2.50 2.47 0.29; Cr 2.52 2.49 0.28; Cr 2.51 -2.54 0.29; Cr -2.54 -2.57 0.28"}, "other site 1": {"energy_over_the_lowest_site_eV": 0.0, "place": "a fourfold hollow", "nearest_neighbours_A": "1 Cr at 2.21, 1 Cu at 2.34, 1 Cu at 2.35, 1 Cu at 2.36", "height_over_the_clean_slab's_outermost_atom_A": 1.28, "most_displaced_atom_of_the_slab": "Cu, by 0.06 Å", "adatom's_Bader_charge_e": -0.1, "adatom's_Hirshfeld_moment_muB_along_the_top_layer's": 1.44, "change_in_the_work_function_eV": -0.12, "atoms_around_the_adatom_A": "Co 0.00 0.00 0.00; Cr 1.27 -1.25 -1.30; Cu -1.29 -1.27 -1.49; Cu 1.29 1.30 -1.47; Cu -1.30 1.33 -1.45; Cu -0.01 0.03 -3.23; Cu -0.01 -2.48 -3.24; Cu 2.50 0.03 -3.24; Cu -2.53 0.03 -3.23; Cu 0.00 2.54 -3.23; Cr -3.80 -1.22 -1.28; Cr 1.23 3.80 -1.28"}}, "in_the_other_searches": {"r²SCAN+rVV10": {"lowest site": {"place": "0.2 Å from a fourfold hollow", "nearest_neighbours_A": "1 Cu at 2.36, 1 Cu at 2.41, 1 Cu at 2.42, 1 Cr at 2.49", "size_of_the_adatom's_moment_muB": 1.97}, "saddle of the easiest hop": {"place": "0.5 Å from a bridge", "nearest_neighbours_A": "1 Cu at 2.26, 1 Cr at 2.49", "size_of_the_adatom's_moment_muB": 2.03}}, "RPBE": {"lowest site": {"place": "a fourfold hollow", "nearest_neighbours_A": "1 Cr at 2.42, 1 Cu at 2.43, 2 Cu at 2.45", "size_of_the_adatom's_moment_muB": 1.81}, "saddle of the easiest hop": {"place": "a bridge", "nearest_neighbours_A": "1 Cr at 2.34, 1 Cu at 2.35", "size_of_the_adatom's_moment_muB": 1.94}}}, "clean_surface": {"work_function_eV": {"PBEsol": 4.46, "r²SCAN+rVV10": 4.4, "RPBE": 4.14}, "top_layer's_d_band_centre_from_the_Fermi_level_eV": {"PBEsol": {"Cr": 0.44, "Cu": -2.53}}, "largest_Hirshfeld_moment_of_an_atom_muB": {"PBEsol": 3.77, "r²SCAN+rVV10": 4.05, "RPBE": 3.98}}, "free_atom": {"moment_muB": {"PBEsol": 3.0, "r²SCAN+rVV10": 3.0, "RPBE": 3.0}}, "notes_on_the_results": {"doubts": ["The search in RPBE ended with a site or path that DFT hadn't converged and that might change a barrier.", "The separate search in RPBE gave a lower barrier for hopping in the easiest direction. Its saddle isn't quite PBEsol's, so the difference may be a missed path's, and not the functional's."]}, "run_times": ["r²SCAN+rVV10 relaxation of a bulk metal in the DFT code (1 atoms): 8 s on 8 vCPUs (AMD EPYC).", "r²SCAN+rVV10 relaxation of a clean slab (80 atoms): 1,005 s on 16 vCPUs (AMD EPYC).", "PBEsol relaxation of a bulk metal in the DFT code (1 atoms): 7 s on 8 vCPUs (AMD EPYC).", "PBEsol relaxation of a clean slab, 2 runs (80 atoms): 87 to 906 s each on 16 vCPUs (Intel Xeon).", "search for sites and paths on the learned potential PET-OMat-S v1.0.0 (81 atoms): 229 s on 8 vCPUs (Intel Xeon).", "PBEsol single points that steer the search in the DFT code, 15 runs (81 atoms): 21 to 56 s each on one H100.", "search for sites and paths on the learned potential PET-OMat-S v1.0.0, corrected to the DFT points so far, 21 runs (81 atoms): 144 to 528 s each on 8 vCPUs (AMD EPYC, Intel Xeon).", "PBEsol points that settle a minimum, and its search for lower states, in the DFT code, 4 runs (81 atoms): 58 to 69 s each on one H100.", "PBEsol points that settle a saddle, and its search for lower states, in the DFT code, 10 runs (81 atoms): 60 to 203 s each on one H100.", "PBEsol single point of a clean slab, with the search for lower states, in the DFT code (80 atoms): 1,158 s on 16 vCPUs (AMD EPYC).", "PBEsol states of a free atom in the DFT code (1 atoms): 26 s on 8 vCPUs (AMD EPYC).", "PBEsol single points for the adatom's vibrations in the DFT code, 3 runs (81 atoms): 33 to 42 s each on one H100.", "r²SCAN+rVV10 single point of a clean slab, with the search for lower states, in the DFT code (80 atoms): 1,467 s on 16 vCPUs (Intel Xeon).", "r²SCAN+rVV10 states of a free atom in the DFT code (1 atoms): 152 s on 8 vCPUs (AMD EPYC).", "r²SCAN+rVV10 points that settle a minimum, and its search for lower states, in the DFT code, 5 runs (81 atoms): 102 to 126 s each on one H100.", "r²SCAN+rVV10 points that settle a saddle, and its search for lower states, in the DFT code, 10 runs (81 atoms): 54 to 368 s each on one H100.", "r²SCAN+rVV10 single points that steer the search in the DFT code, 12 runs (81 atoms): 28 to 88 s each on one H100.", "RPBE relaxation of a bulk metal in the DFT code (1 atoms): 6 s on 8 vCPUs (AMD EPYC).", "RPBE relaxation of a clean slab, 2 runs (80 atoms): 49 to 992 s each on 16 vCPUs (AMD EPYC).", "RPBE single point of a clean slab, with the search for lower states, in the DFT code (80 atoms): 1,362 s on 16 vCPUs (Intel Xeon).", "RPBE states of a free atom in the DFT code (1 atoms): 30 s on 8 vCPUs (AMD EPYC).", "RPBE points that settle a minimum, and its search for lower states, in the DFT code, 4 runs (81 atoms): 74 to 96 s each on one H100.", "RPBE points that settle a saddle, and its search for lower states, in the DFT code, 10 runs (81 atoms): 36 to 152 s each on one H100.", "RPBE single points that steer the search in the DFT code, 10 runs (81 atoms): 20 to 59 s each on one H100."]}